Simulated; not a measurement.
{"series": "Wet etching by Cl₂, as an oxidant, with 3 further water molecules: Si(SiH₃)–SiH₃, with OH or F on the centre", "what_changes": "the number of F groups on the centre", "about": "These values are gathered from the members' own records, and the series may have further members that aren't given here. A pair of members is compared in the methods that have both. The methods disagree on it if two put it in opposite orders, each by more than any stated margin, and it's otherwise too close to tell if one is within that margin. Signs are counted likewise. A percentage is null where the mean size is within the margin. Agreement between methods doesn't show that they're right.", "quantities": [{"quantity": "the free-energy barrier at 25 °C, in kJ/mol, as the largest rise from the separate reactants, their complex or an intermediate", "methods_and_checks": ["Each cluster is a free molecule, whose name gives the bond that breaks after a dash, or as atoms 1 and 2 of its SMILES, and one step's rate isn't a film's etch rate. The functionals' values are def2-TZVPD single points by PySCF 2.15.1, in SMD water unless another continuum is named, on B3LYP-D4's structures, which a learned potential proposed, and with B3LYP-D4's vibrations. Any CCSD(T) is Psi4 1.11's DLPNO, with MP2's correction to the basis limit and ωB97M-V's solvation. The separate reactants are the cluster alone, and the etchant with its waters, each at 1 mol/L but for water, which is pure. Every method's barrier is along the path whose top is the lowest found by ωB97M-V, though it may start from a minimum beside that path, and every method's highest free energy is on that same path, which needn't be the lowest by the other methods. These calculations missed their check against measurements. ωB97M-V's barriers are 13 kJ/mol (17%) off on average for molecules in water, and order 49 of 53 clearly different pairs rightly, but its differences are about as far off as the measured ones are large. Against films' etch rates it's 27 kJ/mol (30%) off for Si, Ge and their compounds, and 44 (54%) too low for metals' oxides. It orders only 24 of 35 clear pairs of films rightly, and wrongly makes nitride faster than silica in dilute HF, and Ge slower than Si in H₂O₂.", "The products' complex is the lowest oxidised form that was found, which may lie further steps beyond the last saddle."], "members": [{"member": "Si(SiH₃)(OH)₂–SiH₃", "note": "Oxidation in one step.", "ωB97M-V": 68.9, "PBE0-D3(BJ)": 48.0, "r²SCAN-D4": 36.6, "LC-ωPBE-D3(BJ)": 79.5, "CCSD(T)": 70.3, "ωB97M-V in C-PCM": 72.0}, {"member": "Si(SiH₃)F₂–SiH₃", "note": "Oxidation in several steps.", "ωB97M-V": 64.7, "CCSD(T)": 81.1, "ωB97M-V in C-PCM": 77.6}]}, {"quantity": "the path's highest free energy above the separate reactants at 25 °C, in kJ/mol", "methods_and_checks": ["Each cluster is a free molecule, whose name gives the bond that breaks after a dash, or as atoms 1 and 2 of its SMILES, and one step's rate isn't a film's etch rate. The functionals' values are def2-TZVPD single points by PySCF 2.15.1, in SMD water unless another continuum is named, on B3LYP-D4's structures, which a learned potential proposed, and with B3LYP-D4's vibrations. Any CCSD(T) is Psi4 1.11's DLPNO, with MP2's correction to the basis limit and ωB97M-V's solvation. The separate reactants are the cluster alone, and the etchant with its waters, each at 1 mol/L but for water, which is pure. Every method's barrier is along the path whose top is the lowest found by ωB97M-V, though it may start from a minimum beside that path, and every method's highest free energy is on that same path, which needn't be the lowest by the other methods. These calculations missed their check against measurements. ωB97M-V's barriers are 13 kJ/mol (17%) off on average for molecules in water, and order 49 of 53 clearly different pairs rightly, but its differences are about as far off as the measured ones are large. Against films' etch rates it's 27 kJ/mol (30%) off for Si, Ge and their compounds, and 44 (54%) too low for metals' oxides. It orders only 24 of 35 clear pairs of films rightly, and wrongly makes nitride faster than silica in dilute HF, and Ge slower than Si in H₂O₂.", "The products' complex is the lowest oxidised form that was found, which may lie further steps beyond the last saddle."], "members": [{"member": "Si(SiH₃)(OH)₂–SiH₃", "ωB97M-V": 68.9, "PBE0-D3(BJ)": 48.0, "r²SCAN-D4": 36.6, "LC-ωPBE-D3(BJ)": 79.5, "CCSD(T)": 70.3, "ωB97M-V in C-PCM": 72.0}, {"member": "Si(SiH₃)F₂–SiH₃", "ωB97M-V": 64.7, "CCSD(T)": 81.1, "ωB97M-V in C-PCM": 77.6}]}, {"quantity": "the free energy of the whole reaction with the neutral reagent, between separate molecules with no explicit water at 25 °C, in kJ/mol", "methods_and_checks": ["Each cluster is a free molecule, whose name gives the bond that breaks after a dash, or as atoms 1 and 2 of its SMILES, and one step's rate isn't a film's etch rate. The functionals' values are def2-TZVPD single points by PySCF 2.15.1, in SMD water unless another continuum is named, on B3LYP-D4's structures, which a learned potential proposed, and with B3LYP-D4's vibrations. Any CCSD(T) is Psi4 1.11's DLPNO, with MP2's correction to the basis limit and ωB97M-V's solvation. The separate reactants are the cluster alone, and the etchant with its waters, each at 1 mol/L but for water, which is pure.", "Against eight measured equilibria, ωB97M-V's net reactions are 28 kJ/mol (109%) too favourable for the four in which HF replaces a borate's OH, and 6 (47%) off on average for the rest."], "members": [{"member": "Si(SiH₃)(OH)₂–SiH₃", "ωB97M-V": -395.7, "PBE0-D3(BJ)": -378.1, "r²SCAN-D4": -390.3, "LC-ωPBE-D3(BJ)": -391.1, "CCSD(T)": -393.2, "ωB97M-V in C-PCM": -393.9}, {"member": "Si(SiH₃)F₂–SiH₃", "ωB97M-V": -387.3, "PBE0-D3(BJ)": -370.2, "r²SCAN-D4": -383.3, "LC-ωPBE-D3(BJ)": -382.2, "CCSD(T)": -385.8, "ωB97M-V in C-PCM": -385.2}], "agreement": {"margin": 4.0, "all methods": {"on_each_member's_sign": {"agree": 2, "disagree": 0}, "on_each_pair's_order": {"agree": 1, "disagree": 0}}, "PBE0-D3(BJ) against ωB97M-V": {"on_each_member's_sign": {"agree": 2, "disagree": 0}, "on_each_pair's_order": {"agree": 1, "disagree": 0}, "mean_difference": 17.3, "mean_absolute_difference_as_percent_of_the_mean_size": 4.4, "mean_absolute_difference_in_changes_between_members_as_percent_of_their_mean_size": 6.0}, "r²SCAN-D4 against ωB97M-V": {"on_each_member's_sign": {"agree": 2, "disagree": 0}, "on_each_pair's_order": {"agree": 1, "disagree": 0}, "mean_difference": 4.7, "mean_absolute_difference_as_percent_of_the_mean_size": 1.2, "mean_absolute_difference_in_changes_between_members_as_percent_of_their_mean_size": 16.7}, "LC-ωPBE-D3(BJ) against ωB97M-V": {"on_each_member's_sign": {"agree": 2, "disagree": 0}, "on_each_pair's_order": {"agree": 1, "disagree": 0}, "mean_difference": 4.85, "mean_absolute_difference_as_percent_of_the_mean_size": 1.2, "mean_absolute_difference_in_changes_between_members_as_percent_of_their_mean_size": 6.0}, "CCSD(T) against ωB97M-V": {"on_each_member's_sign": {"agree": 2, "disagree": 0}, "on_each_pair's_order": {"agree": 1, "disagree": 0}, "mean_difference": 2.0, "mean_absolute_difference_as_percent_of_the_mean_size": 0.5, "mean_absolute_difference_in_changes_between_members_as_percent_of_their_mean_size": 11.9}, "ωB97M-V in C-PCM against ωB97M-V": {"on_each_member's_sign": {"agree": 2, "disagree": 0}, "on_each_pair's_order": {"agree": 1, "disagree": 0}, "mean_difference": 1.95, "mean_absolute_difference_as_percent_of_the_mean_size": 0.5, "mean_absolute_difference_in_changes_between_members_as_percent_of_their_mean_size": 3.6}}}]}